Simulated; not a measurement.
{"formula": "Nb3Al2C", "space_group": "P4_132", "property": "core-level shift in X-ray photoemission", "of": {"line": "Nb 3d", "reference": "niobium, in space group 229"}, "method": {"name": "r²SCAN without spin–orbit coupling, with a core electron lifted to the Fermi level on one atom in a supercell of 48 atoms, and the valence electrons relaxed (ΔSCF). Our own script subtracts the reference crystal's result", "program": "VASP 6.6.1", "known_error": "In our tests on 43 lines of metals it missed the measured shifts by 0.3 eV on average, and Pd's and Pt's in intermetallics were about 0.6 too high."}, "notes": ["A positive shift is a higher binding energy than the reference's. The initial-state part is from the level's depth in the ground state, and the screening part is positive where the hole is screened less well than in the reference. Satellites, vibrations and surfaces are left out.", "The level's depth is from the crystal's own cell, and the screening part from two runs of the supercell with the same settings, with the hole and without. There the hole's atom is a species of its own, and the others may have softer PAW files.", "The reference was calculated at its measured structure."], "values": {"binding_energy_from_the_fermi_level_eV": 203.15, "binding_energy_shift_eV": 0.85, "initial_state_part_eV": 0.78, "screening_part_eV": 0.07, "counted_from": "the Fermi level", "reference_counted_from": "the Fermi level"}, "structure": {"cell": {"a": 7.095}, "sites": [["Nb", "12d", 0.125, 0.2056, 0.4556], ["Al", "8c", 0.0708, 0.0708, 0.0708], ["C", "4a", 0.375, 0.375, 0.375]], "relaxed_in": "r²SCAN", "starting_structure": "a calculated one from the Materials Project"}, "ground_state": {"method": "r²SCAN", "program": "our DFT code", "energy_above_hull_meV_per_atom": 0, "magnetic_order": "none"}, "run_times": {"this_property": ["VASP, r²SCAN ground state with its core levels, 2 runs: 19 s (1 atom, 23×23×23 k-mesh) and 2.0 min (24 atoms, 256 k-points) on 16 vCPUs (AMD EPYC).", "VASP, r²SCAN ΔSCF core-level binding energy from a ground state and a core-hole run, 2 runs: 7.2 min (27 atoms, 4×4×4 k-mesh) and 8.1 min (48 atoms, 3×3×3 k-mesh) on 16 vCPUs (AMD EPYC).", "Together these used 4.7 vCPU-hours.", "Its runs, timed or not, include those on its reference."]}}